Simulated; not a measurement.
{"formula": "LaRh12B6", "space_group": "R-3m", "property": "Bader charges", "method": {"name": "r²SCAN, with Bader's analysis of the density", "program": "our DFT code", "known_error": "In our tests on over 100 crystals, our DFT code's and VASP's mean charges of an element differed by 0.01 e in the median, and by about 0.3 e at most, in perchlorates, where our DFT code's match a calculation with all the electrons."}, "notes": ["Sites are numbered by element in the order of the structure's list, and are given only where an element's atoms differ by 0.05 e or more.", "A Bader charge is not an oxidation state: in a salt it's usually smaller, and in an alloy it also counts how the atoms share the space.", "Our own script averages the atoms' charges, and gives any maximum of the density on a bond between two like atoms of a non-metal or metalloid to those atoms.", "Electrons between the atoms, as in an electride, count as an atom's unless the density has a maximum there."], "values": {"mean_charges_e": {"La": 1.75, "Rh": -0.16, "B": 0.02}, "charges_of_unlike_sites_e": {"Rh1": -0.2, "Rh2": -0.11}, "mean_basin_volumes_Å3": {"La": 20.9, "Rh": 14.5, "B": 7.4}}, "structure": {"cell": {"a": 10.188, "c": 8.002}, "sites": [["La", "3a", 0, 0, 0], ["Rh", "18g", 0.3658, 0, 0.5], ["Rh", "18h", 0.0883, 0.9117, 0.3633], ["B", "18h", 0.1446, 0.8554, 0.6241]], "relaxed_in": "r²SCAN", "starting_structure": "a calculated one from the Alexandria database"}, "ground_state": {"method": "r²SCAN", "program": "our DFT code", "energy_above_hull_meV_per_atom": 19, "magnetic_order": "none"}, "run_times": {"this_property": ["Our DFT code, r²SCAN single point with Bader charges (19 atoms, 448 k-points): 37 s on 16 vCPUs (Intel Xeon)."]}}